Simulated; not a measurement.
{"formula": "La8AuGa2", "space_group": "C2/m", "property": "optical response and colour of a metal", "method": {"name": "r²SCAN", "program": "dft", "known_error": "In our tests on 21 metals, its reflectance near 633 nm missed the measured one by 4 percentage points in the median, but by 19 to 28 in copper, TiN and AuAl₂, and in an earlier test by 38 in VN."}, "notes": ["The spectrum is that of independent particles, without local fields or spin–orbit coupling. The free electrons' damping isn't calculated, but taken as 0.1 eV. The transitions between bands are smeared by 0.1 eV, and their lifetimes, which would smooth peaks and dips, are left out.", "A reflectance is a flat surface's at normal incidence, and the colour is that of its mirror reflection in daylight. They and ε are means over polarisations. The film is free-standing and has that mean ε, and the sunlight is AM1.5G. The sphere is far smaller than the wavelength, and a value for a range is a mean over photon energy.", "r²SCAN misplaces the f levels of La, so the transitions from or to them are unreliable.", "The lowest plasmon is taken as the first energy at which ε₁ rises through zero with an ε₂ under 2, or under 5 if that zero is sharp. The strongest peak of energy loss can lie far higher. Over 8 eV ε₁ often grazes zero, so the plasmon can be many eV wide, and another zero could have counted. Its energy hasn't been tested against measurement."], "structure": {"cell": {"a": 19.522, "b": 5.223, "c": 6.954, "beta": 103.9}, "sites": [["La", "4i", 0.0921, 0, 0.4608], ["La", "4i", 0.1609, 0, 0.9724], ["La", "4i", 0.2901, 0, 0.7013], ["La", "4i", 0.4802, 0, 0.2199], ["Au", "2a", 0, 0, 0], ["Ga", "4i", 0.3182, 0, 0.2683]], "relaxed_in": "r²SCAN", "starting_structure": "a calculated one from the Alexandria database"}, "values": {"unscreened_plasma_energy_of_free_electrons_eV": 2.16, "least_unscreened_plasma_energy_over_polarisations_eV": 1.75, "polarisation_of_plasmon_and_onset": "in the direction in which the crystal conducts best", "lowest_plasmon_eV": 11.56, "interband_onset_eV": null, "reflectance_percent": {"450 nm": 65, "550 nm": 65, "633 nm": 65, "650 nm": 65}, "permittivity_at_633_nm": {"ε1": -9.3, "ε2": 24}, "interband_ε2": {"0.5 eV": 97, "0.75 eV": 64, "1 eV": 47, "1.25 eV": 39, "1.5 eV": 35, "2 eV": 24, "3 eV": 10, "5 eV": 5.0}, "plasmonic_quality_−ε1/ε2_at_633_nm": 0.38, "colour_CIELAB": {"L*": 84, "a*": 0, "b*": 0, "C*": 0}, "sunlight_absorbed_by_an_opaque_piece_percent": 34, "daylight_through_a_10_nm_film_percent": 20, "width_of_hyperbolic_range_eV": 0.0, "absorption_of_a_small_sphere_in_water_um2_per_um3": {"400 to 700 nm": 16, "700 to 1350 nm": 3.9}, "mean_interband_ε2_from_800_to_2500_nm": 53}, "ground_state": {"method": "r²SCAN", "program": "dft", "energy_above_hull_meV_per_atom": 35, "magnetic_order": "none"}, "notes_on_the_results": {"notes": ["The free electrons' plasma energy is 2.16 eV (2.4 at 19° from c, 2.3 along b and 1.8 at 33° from a). The plasmon is given for light polarised in the direction in which the crystal conducts best. That polarisation's ε₁ first rises through zero at 0.13 eV, but with an ε₂ of 435 that is too damped to count as a plasmon. The lowest zero that is sharp, or has little loss, is the plasmon at 11.56 eV.", "For light polarised in the direction in which the crystal conducts best, the ε₂ of the transitions between bands is already over 1 at 0.3 eV, the lowest energy that is looked at, so no onset is given. A clear window, in which it stays under 1 just above the plasmon, is looked for only where the plasmon lies under 5 eV.", "At 633 nm, depending on the polarisation, the reflectance runs from 64 to 66%, a contrast of 2 points.", "The absorption of a small sphere of it in water has no strong, clear peak between 0.5 and 5 eV, but rises to 100 μm² per μm³ by 5 eV. The sphere's plasmon needs ε₁ near −3.5 and a small ε₂.", "From 0.54 eV to 1.02 eV, ε₁ is negative for one polarisation and positive for another, and that is the widest of several such stretches. But to count as hyperbolic it has to be larger in size than ε₂ in both, and no such range is 0.05 eV wide. Within that stretch it comes nearest at 0.68 eV, where ε is −18 + 90i at 22° from c and 4.7 + 65i at 36° from a."]}, "run_times": {"this_property": ["r²SCAN single point with independent-particle optics (11 atoms, 196 k-points, 257 bands, k·p interpolation between the k-points): 2.0 min on 16 vCPUs (AMD EPYC)."]}}